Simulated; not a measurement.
{"film": "hydrogenated amorphous silicon carbonitride (SiCN:H) with 39% H", "guest": "Cu", "charge": "0", "method": "Plane-wave PAW DFT in our DFT code, at Γ, in fixed periodic cells with one added atom of the guest. Many starts were proposed by a learned potential, and r²SCAN found every structure here, with a cutoff of 330 eV, coarse grids and a held total spin. Energies are single points at those structures, with a free spin and the program's search for lower electronic states, in r²SCAN, r²SCAN+rVV10 and PBEsol at 570 eV, and in HSE06 and DD-PBE0 at 510 eV. (The cutoffs are smooth, and the program's warnings quote their upper ends, 10% higher.) Another method may prefer another site, spin or path than r²SCAN's. DD-PBE0 is PBE0 with 1/ε∞ of exact exchange, here 0.3. A full shell with a wide gap was tested for a magnetic state only in r²SCAN. There is no spin–orbit coupling, and no thermal or zero-point term. A cell's highest filled and lowest empty Kohn–Sham levels are given where they lie at the guest, shifted for its images, which can put them outside the gap.", "cells": "The film is modelled by 5 periodic cells, with no surface, which were chosen from 12 for a low energy and a wide gap. Each was built from chosen groups, with no dangling bond, by Wooten, Winer and Weaire's bond switching on our own rough springs, at a chosen 1.9 g/cm³, so its chemistry is assumed, and a deposited film has more defects. The learned potential PET-MAD-S 1.6 then relaxed each, with or without a brief anneal, and kept whichever of 50 or more local disturbances lowered it, and r²SCAN+rVV10 relaxed it to zero stress. This record uses 4 of them.", "check_against_measurements": "This film and charge haven't been checked. In the method's main check, which it missed, singly charged ions' barriers in SiO₂ and As₂Se₃ were about a quarter too low. Six looser comparisons were from 56% too low to 31% too high, and four disputed or doubtful measurements were missed by factors of 2 to 9.", "known_errors": "Cells' barriers scatter by a median 21% of their mean. A missed chain leaves a barrier too high, and a missed site too low. Searched twice as hard from another seed, 11 barriers under 2.8 eV moved by a mean of 7% (37% at worst). Higher ones are usually too high: 11 moved by a mean of 12% (39% at worst), mostly downwards. The RPA, at r²SCAN's structures, differed from 113 full shells' barriers by a mean of 4%, and VASP's r²SCAN from 14 barriers by 1%. In cells four times as large, 9 barriers at charge +1 moved by a mean of 1.4%, and 3 other saddles weren't found again. Real films have rarer and deeper traps, and other defects, than a few small cells do.", "film_alone": {"atoms_in_a_cell": {"Si": 36, "N": 22, "C": 28, "H": 54}, "density_g_per_cm3": 1.89, "r²SCAN_permittivity_at_Γ_as_a_median_of_three_cells": {"static": 4.92, "optical": 3.31}, "gap_at_Γ_eV": {"r²SCAN": 4.04, "r²SCAN+rVV10": 3.95, "PBEsol": 3.52, "HSE06": 4.76, "DD-PBE0": 5.89}}, "definitions": "A cell's barrier is the highest top on the lowest chain of hops found that takes the guest from its lowest site to a site at least 10 Å away, and counts from the lowest site. The search, in r²SCAN, pulled the guest from the low sites in many directions, ran elastic bands between some of them, converged the saddles that mattered, and relaxed to both sides of each. The other methods were run only at the first site and r²SCAN's one or two highest tops, so they can miss their own highest. It's that atom's own barrier, with no field and no other defect. The charge is the whole cell's, and the barrier has no correction for its images. The film's strain energy is that of its atoms as they stand, with the guest taken away, over the untouched film. Its lasting change compares the last site with the first, each emptied and relaxed. Two of the film's atoms count as bonded up to 0.33 Å over their covalent radii's sum, unless both are Si, Ge, B or P and they share two or more N, O or C neighbours. A bond is listed as broken or made only if their distance also changes by over 0.5 Å, and a metal's contacts with metals, Si or Ge aren't listed.", "this_charge's_mean_energy_over_the_stablest_at_mid-gap_eV": {"r²SCAN": 0.24, "HSE06": 0.31}, "mean_barrier_eV": {"r²SCAN": 1.53, "r²SCAN+rVV10": 1.53, "PBEsol": 1.48, "HSE06": 1.36, "DD-PBE0": 1.37}, "methods_spread_percent_of_r²SCAN's": 11, "methods_agree_on_the_cells'_order": false, "rates": {"about": "log₁₀ of the rate a second of such a move, from each method's mean barrier, with an assumed prefactor of 10¹³ a second, no field, and the film and the charge unchanged. An error of 0.2 eV is 1.5 powers of ten at 400 °C.", "100 °C": {"r²SCAN": -7.7, "r²SCAN+rVV10": -7.7, "PBEsol": -7.0, "HSE06": -5.4, "DD-PBE0": -5.5, "r²SCAN's_slowest_and_fastest_cells": [-15.3, -1.0]}, "400 °C": {"r²SCAN": 1.5, "r²SCAN+rVV10": 1.5, "PBEsol": 1.9, "HSE06": 2.8, "DD-PBE0": 2.7, "r²SCAN's_slowest_and_fastest_cells": [-2.7, 5.2]}}, "by_cell": {"cell 1": {"search": "131 pulls and 5 bands met 77 sites and 23 converged saddles, in 8,551 force calls, of which the last 4,058 gained little or nothing.", "barrier_eV": {"r²SCAN": 1.48, "r²SCAN+rVV10": 1.51, "PBEsol": 1.69, "HSE06": 1.15, "DD-PBE0": 1.17}, "r²SCAN": {"lowest_site": {"film's_bonds_changed": {"broken": {"Si–C": 1}}, "neighbours_Å": "C 2.02, N 2.12, Si 2.22", "guest's_Bader_charge_e": 0.22, "cell's_moment_μB": 1.0, "guest's_Hirshfeld_moment_μB": 0.31, "highest_filled_level": {"over_the_film's_valence_edge_eV": 1.12, "share_on_the_guest": 0.29}, "lowest_empty_level": {"over_the_film's_valence_edge_eV": 2.0, "share_on_the_guest": 0.3}, "film's_strain_energy_eV": 2.94, "atoms_within_3.6_Å_of_the_guest_xyz": "C -1.63 -0.90 0.77; N 0.85 -1.08 -1.61; Si -0.37 1.94 1.02; Si -0.70 -2.50 0.81; H -0.51 1.75 -2.11; H 2.74 0.21 -0.60; Si 2.06 -1.94 -0.66; Si -2.72 -0.75 -0.75; N 2.91 -0.60 -0.01; Si -0.54 -2.12 -2.06; H 0.61 -0.37 2.99; H 0.81 2.86 1.11; N -1.48 2.84 -0.01; C -1.93 -0.95 -2.41; C 1.09 -3.04 0.46; N -0.91 1.75 2.67; H 1.60 1.17 -2.69; Si 1.43 -0.24 -3.10; C -1.44 1.88 -2.68"}, "highest_top": {"distance_from_the_lowest_site_Å": 6.2, "film's_bonds_changed_since_then": {"made": {"Si–C": 1}}, "neighbours_Å": "H 1.93", "guest's_Bader_charge_e": 0.07, "cell's_moment_μB": 1.0, "guest's_Hirshfeld_moment_μB": 0.68, "highest_filled_level": {"over_the_film's_valence_edge_eV": 0.7, "share_on_the_guest": 0.6}, "lowest_empty_level": {"over_the_film's_valence_edge_eV": 1.97, "share_on_the_guest": 0.55}, "film's_strain_energy_eV": 0.02, "atoms_within_3.6_Å_of_the_guest_xyz": "H 0.43 -1.87 0.22; H -0.26 -1.07 2.00; H -0.35 0.41 -2.94; C 0.94 -2.87 0.32; H -0.47 -2.02 -2.49; H 1.38 0.74 -2.86; H 3.13 0.49 -1.02; C -0.49 -1.87 2.75; H -3.43 -0.10 -0.19; H -2.56 -1.60 -1.85; H 2.78 2.18 -0.59; C 0.59 0.38 -3.51; N 0.48 -2.38 -2.66"}, "hops": [{"top_eV": 1.07, "neighbours_at_the_top_Å": "N 2.09, H 2.16, Si 2.20, N 2.23", "next_site_eV": 0.62, "neighbours_there_Å": "H 1.53, N 2.05, Si 2.23", "guest_moves_Å": 1.7, "film's_largest_move_Å": 1.0}, {"top_eV": 1.35, "neighbours_at_the_top_Å": "H 1.71, N 2.07", "next_site_eV": 0.77, "neighbours_there_Å": "H 1.55, N 2.14, Si 2.32", "guest_moves_Å": 3.1, "film's_largest_move_Å": 1.8, "lesser_sites_passed": 2}, {"top_eV": 1.24, "top_is": "the highest point of a pull or a band, as no saddle converged", "neighbours_at_the_top_Å": "H 1.65", "next_site_eV": 0.91, "neighbours_there_Å": "H 1.67, N 2.08", "guest_moves_Å": 3.1, "film's_largest_move_Å": 1.5}, {"top_eV": 1.48, "neighbours_at_the_top_Å": "H 1.93", "next_site_eV": 1.11, "neighbours_there_Å": "N 2.07, H 2.22", "guest_moves_Å": 6.1, "film's_largest_move_Å": 0.7, "lesser_sites_passed": 2}], "film's_bonds_changed_at_the_end": {"made": {"Si–C": 1}}, "lasting_change_in_the_film_eV": 0.0}}, "cell 2": {"search": "220 pulls and 24 bands met 86 sites and 29 converged saddles, in 10,921 force calls, of which the last 4,087 gained little or nothing.", "barrier_eV": {"r²SCAN": 1.52, "r²SCAN+rVV10": 1.49, "PBEsol": 1.27, "HSE06": 1.46, "DD-PBE0": 1.46}, "r²SCAN": {"lowest_site": {"film's_bonds_changed": {"broken": {"Si–H": 1}}, "neighbours_Å": "H 1.50, N 1.97, Si 2.30", "guest's_Bader_charge_e": 0.3, "cell's_moment_μB": 1.0, "guest's_Hirshfeld_moment_μB": 0.35, "highest_filled_level": {"over_the_film's_valence_edge_eV": 1.71, "share_on_the_guest": 0.3}, "lowest_empty_level": {"over_the_film's_valence_edge_eV": 2.68, "share_on_the_guest": 0.31}, "film's_strain_energy_eV": 3.54, "atoms_within_3.6_Å_of_the_guest_xyz": "H 0.39 -1.43 -0.23; N -0.03 1.97 0.06; Si -1.89 -0.58 1.18; H -0.46 2.25 0.94; H 1.41 -0.41 2.06; H 2.51 -0.76 -0.47; Si -1.23 2.22 -1.29; Si 1.68 2.47 -0.23; H -2.35 0.08 -1.86; N 1.77 1.68 -1.80; H -0.93 0.31 -2.87; C -1.78 0.83 -2.42; H -0.11 1.18 2.99; H -1.64 -2.80 0.25; H -0.48 -1.89 2.66; C -2.51 -2.14 0.30; C -1.31 -1.20 2.89; H -2.79 -1.89 -0.73; C 2.41 -0.41 2.52; H 2.67 1.28 -2.04"}, "highest_top": {"distance_from_the_lowest_site_Å": 2.1, "film's_bonds_changed_since_then": {"made": {"Si–H": 1}}, "neighbours_Å": "H 1.60, H 1.78, N 1.96", "guest's_Bader_charge_e": 0.14, "cell's_moment_μB": 1.0, "guest's_Hirshfeld_moment_μB": 0.26, "film's_strain_energy_eV": 1.19, "atoms_within_3.6_Å_of_the_guest_xyz": "H 0.78 -0.19 1.38; H -0.07 -1.43 -1.06; N 0.47 1.10 -1.55; H 0.13 1.93 -1.05; Si -1.42 -1.76 -0.30; Si -0.02 -1.15 2.32; H 1.98 -1.91 0.52; C -0.82 -2.52 1.32; N -2.88 -0.74 -0.21; H -2.16 1.36 1.85; H -0.18 2.30 2.16; Si -0.71 1.03 -2.93; Si 2.20 1.32 -1.91; H -0.04 -3.24 1.05; N -2.22 1.57 -2.17; N -1.04 -0.25 3.39; C 2.98 -1.71 0.92"}, "hops": [{"top_eV": 1.52, "neighbours_at_the_top_Å": "H 1.60, H 1.78, N 1.96", "next_site_eV": 0.79, "neighbours_there_Å": "N 1.99, H 2.14, H 2.18", "guest_moves_Å": 3.4, "film's_largest_move_Å": 1.9, "lesser_sites_passed": 1}, {"top_eV": 1.27, "neighbours_at_the_top_Å": "H 1.58, H 1.74, H 2.10", "next_site_eV": 0.96, "neighbours_there_Å": "H 1.66, H 1.78", "guest_moves_Å": 4.1, "film's_largest_move_Å": 1.3, "lesser_sites_passed": 2}, {"top_eV": 1.16, "neighbours_at_the_top_Å": "H 1.63, H 1.75, H 2.18", "next_site_eV": 1.1, "neighbours_there_Å": "H 1.63", "guest_moves_Å": 5.1, "film's_largest_move_Å": 0.3, "lesser_sites_passed": 2}], "film's_bonds_changed_at_the_end": {"made": {"Si–H": 1}}, "lasting_change_in_the_film_eV": 0.0}}, "cell 3": {"search": "142 pulls and 13 bands met 54 sites and 14 converged saddles, in 6,187 force calls, of which the last 3,882 gained little or nothing.", "barrier_eV": {"r²SCAN": 1.04, "r²SCAN+rVV10": 1.05, "PBEsol": 0.91, "HSE06": 0.85, "DD-PBE0": 0.88}, "r²SCAN": {"lowest_site": {"film's_bonds_changed": {"broken": {"N–H": 1}}, "neighbours_Å": "H 1.52, N 1.91, N 2.07", "guest's_Bader_charge_e": 0.74, "cell's_moment_μB": 1.0, "guest's_Hirshfeld_moment_μB": 0.51, "highest_filled_level": {"over_the_film's_valence_edge_eV": 0.48, "share_on_the_guest": 0.32}, "lowest_empty_level": {"over_the_film's_valence_edge_eV": 1.85, "share_on_the_guest": 0.45}, "film's_strain_energy_eV": 5.18, "atoms_within_3.6_Å_of_the_guest_xyz": "H -0.90 0.53 -1.10; N -0.80 -0.16 1.73; N 1.65 -0.46 -1.17; H 1.51 2.05 0.73; H -1.17 -2.36 0.44; H 2.09 0.06 1.69; Si -1.05 -1.85 1.83; C 2.75 -0.73 1.32; Si 1.68 0.48 -2.66; Si 3.28 -0.32 -0.38; Si 2.11 -2.18 -1.48; Si -0.88 0.72 3.20; H -0.08 3.33 -0.77; Si 1.94 -2.43 1.49; H -1.11 -1.79 -2.80; N 1.87 2.05 -2.17; N 1.62 -3.14 -0.13"}, "highest_top": {"distance_from_the_lowest_site_Å": 8.6, "film's_bonds_changed_since_then": {"made": {"N–H": 1}}, "neighbours_Å": "H 2.01, H 2.11", "guest's_Bader_charge_e": 0.12, "cell's_moment_μB": 1.0, "guest's_Hirshfeld_moment_μB": 0.54, "highest_filled_level": {"over_the_film's_valence_edge_eV": 1.45, "share_on_the_guest": 0.48}, "lowest_empty_level": {"over_the_film's_valence_edge_eV": 2.54, "share_on_the_guest": 0.45}, "film's_strain_energy_eV": 0.05, "atoms_within_3.6_Å_of_the_guest_xyz": "H -1.83 -0.34 -0.75; H 0.26 1.26 1.68; H 2.01 -1.18 -0.59; C -2.66 -0.57 -0.06; C 0.41 2.36 1.75; H 0.08 -2.92 0.61; H -0.54 -2.84 -1.04; N 1.48 2.46 -1.12; H -2.71 -1.66 0.05; Si -2.74 0.35 1.58; H 2.87 0.78 1.34; H -0.47 0.24 -3.29; H -0.83 0.08 3.27; H 1.97 0.11 2.75; Si 1.84 2.78 0.59; C 2.59 -1.88 -1.22; N -1.49 2.32 -2.05; C 0.09 -3.42 -0.37; C -2.64 2.15 0.94"}, "hops": [{"top_eV": 0.92, "neighbours_at_the_top_Å": "H 1.58, N 1.99", "next_site_eV": 0.38, "neighbours_there_Å": "N 1.99, H 2.18", "guest_moves_Å": 0.8, "film's_largest_move_Å": 2.2}, {"top_eV": 0.82, "neighbours_at_the_top_Å": "H 1.67, H 2.17", "next_site_eV": 0.66, "neighbours_there_Å": "H 1.71, H 1.78", "guest_moves_Å": 5.6, "film's_largest_move_Å": 0.3, "lesser_sites_passed": 1}, {"top_eV": 0.89, "neighbours_at_the_top_Å": "H 1.90, H 2.00, H 2.18, Si 2.96", "next_site_eV": 0.75, "neighbours_there_Å": "C 2.15, H 2.17, Si 2.33", "guest_moves_Å": 2.3, "film's_largest_move_Å": 0.3, "lesser_sites_passed": 1}, {"top_eV": 1.04, "neighbours_at_the_top_Å": "H 2.01, H 2.11", "next_site_eV": 0.63, "neighbours_there_Å": "N 2.02, H 2.17", "guest_moves_Å": 2.9, "film's_largest_move_Å": 0.3}, {"top_eV": 0.85, "neighbours_at_the_top_Å": "H 1.61, H 2.21", "next_site_eV": 0.78, "neighbours_there_Å": "H 1.64", "guest_moves_Å": 3.1, "film's_largest_move_Å": 0.3}], "film's_bonds_changed_at_the_end": {"made": {"N–H": 1}}, "lasting_change_in_the_film_eV": 0.0}}, "cell 4": {"search": "119 pulls and 5 bands met 55 sites and 11 converged saddles, in 5,251 force calls, of which the last 3,733 gained little or nothing.", "barrier_eV": {"r²SCAN": 2.1, "r²SCAN+rVV10": 2.07, "PBEsol": 2.07, "HSE06": 1.99, "DD-PBE0": 1.96}, "r²SCAN": {"lowest_site": {"film's_bonds_changed": {"broken": {"Si–C": 1}}, "neighbours_Å": "H 2.08, C 2.08, Si 2.24, Si 2.35", "guest's_Bader_charge_e": 0.17, "cell's_moment_μB": 1.0, "guest's_Hirshfeld_moment_μB": 0.31, "highest_filled_level": {"over_the_film's_valence_edge_eV": 0.66, "share_on_the_guest": 0.28}, "lowest_empty_level": {"over_the_film's_valence_edge_eV": 1.51, "share_on_the_guest": 0.31}, "film's_strain_energy_eV": 1.47, "atoms_within_3.6_Å_of_the_guest_xyz": "H 0.52 -1.58 1.25; C 1.02 0.54 -1.73; C 1.52 -1.10 1.17; Si -1.54 1.62 0.18; Si 2.22 -0.38 -0.67; Si 0.89 2.40 -1.59; N 1.78 1.67 1.88; H -1.92 2.04 1.56; C -0.60 3.10 -0.66; H -2.79 0.47 -1.59; Si 2.02 0.10 2.60; C -3.13 0.92 -0.65; H 0.25 -3.13 -1.29"}, "highest_top": {"distance_from_the_lowest_site_Å": 4.6, "film's_bonds_changed_since_then": "none", "neighbours_Å": "H 1.60, N 1.96, H 2.06", "guest's_Bader_charge_e": 0.53, "cell's_moment_μB": 1.0, "guest's_Hirshfeld_moment_μB": 0.01, "lowest_empty_level": {"over_the_film's_valence_edge_eV": 2.7, "share_on_the_guest": 0.22}, "film's_strain_energy_eV": 2.14, "atoms_within_3.6_Å_of_the_guest_xyz": "H -1.50 0.45 0.35; N 1.18 1.51 -0.41; H 0.49 -1.26 1.55; Si -1.04 0.78 1.88; H 0.49 2.12 -0.87; H 1.92 -1.39 -0.71; C 0.09 -0.70 2.42; H -2.13 -0.55 -1.67; H -0.09 0.04 -2.82; Si 2.08 0.82 -1.80; Si 1.41 2.36 1.17; H -2.14 -2.03 0.84; C 2.65 -0.92 -1.39; C -0.17 2.37 2.16; C 0.73 0.70 -3.11"}, "hops": [{"top_eV": 2.1, "neighbours_at_the_top_Å": "H 1.60, N 1.96, H 2.06", "next_site_eV": 1.6, "neighbours_there_Å": "H 1.62, N 2.03, N 2.07, C 2.63", "guest_moves_Å": 6.2, "film's_largest_move_Å": 1.7, "lesser_sites_passed": 1}, {"top_eV": 1.78, "top_is": "the highest point of a pull or a band, as no saddle converged", "neighbours_at_the_top_Å": "H 1.56, N 1.95", "next_site_eV": 0.6, "neighbours_there_Å": "H 1.53, H 1.72, C 2.13", "guest_moves_Å": 4.9, "film's_largest_move_Å": 1.9, "lesser_sites_passed": 1}, {"top_eV": 2.01, "neighbours_at_the_top_Å": "H 1.57, H 1.82, H 1.97, H 2.17", "next_site_eV": 1.69, "neighbours_there_Å": "H 1.58, H 1.62, H 1.92, H 2.20", "guest_moves_Å": 2.9, "film's_largest_move_Å": 0.4}], "film's_bonds_changed_at_the_end": "none", "lasting_change_in_the_film_eV": 0.0}}}, "run_times": ["further relaxations at one charge, in r²SCAN at the searches' cutoff, in our DFT code, 4 runs (141 atoms): 101 to 148 s each on one H200.", "a stretch of the search for hops, in r²SCAN at the searches' cutoff, in our DFT code, 4 runs (141 atoms): 938 to 1,981 s each on one H200.", "single points in r²SCAN, with the search for lower states, in our DFT code, 10 runs (140 to 141 atoms): 103 to 477 s each on 8 vCPUs (AMD EPYC, Intel Xeon).", "single points in r²SCAN, then r²SCAN+rVV10, then PBEsol, with the search for lower states, in our DFT code, 11 runs (141 atoms): 124 to 199 s each on 8 vCPUs (AMD EPYC, Intel Xeon).", "single points in HSE06, then DD-PBE0, with the search for lower states, in our DFT code, 11 runs (141 atoms): 23 to 36 s each on one H200.", "relaxations of the film with the guest taken out, in r²SCAN at the searches' cutoff, in our DFT code, 4 runs (140 atoms): 112 to 168 s each on 4 vCPUs (AMD EPYC).", "bands that could complete a lower chain, in r²SCAN at the searches' cutoff, in our DFT code, 2 runs (141 atoms): 48 to 104 s each on one H100."]}